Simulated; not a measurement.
{"formula": "C15H11ClN4", "space_group": "P-1", "property": "refractive index and optical absorption", "method": {"name": "r²SCAN+rVV10 by independent particles, moved to HSE06's gap, without excitons, local fields, phonons or spin–orbit coupling", "program": "dft", "known_error": "In our tests on three crystals of molecules or rare-gas atoms the refractive index was 6 to 9% too high, partly because their relaxed cells are denser than the measured ones."}, "notes": ["Local fields, which are strong in a molecule or a molecular ion, would lower the index most along its bonds, and can halve the birefringence.", "The onsets rest on HSE06's gap, which is too narrow in such crystals, and leave out excitons, which lower a real edge and so take back much of that error, or reverse it. In our two tests, that gap lay 0.3 and 0.4 eV above the measured edge of absorption.", "The remaining notes are on the crystal's structure and ground state.", "In a crystal of molecules, the gap in r²SCAN+rVV10 was typically 35 to 45% narrower than by G₀W₀ in our tests."], "values": {"refractive_index_at_long_wavelengths": 1.99, "electronic_permittivity": 4.11, "refractive_index_at_589_nm": 2.17, "refractive_index_at_589_nm_by_polarisation": {"at 15° from b": 1.6, "at 28° from a": 2.03, "at 30° from c": 2.89}, "birefringence_at_long_wavelengths": 0.897, "birefringence_at_589_nm": 1.285, "abbe_number": 4.7, "onset_of_direct_absorption_at_1_per_μm_eV": 2.84, "onset_above_band_gap_eV": 0.02, "onset_of_direct_absorption_at_10_per_μm_eV": 2.85, "direct_absorption_at_589_nm_per_μm": 0, "efficiency_of_an_ideal_solar_cell_0.5_μm_thick_by_direct_absorption_percent": 6.5}, "structure": {"cell": {"a": 6.631, "b": 7.132, "c": 13.776, "alpha": 78.08, "beta": 76.58, "gamma": 75.14}, "sites": [["C", "2i", 0.0016, 0.0608, 0.1641], ["C", "2i", 0.0098, 0.5508, 0.1734], ["C", "2i", 0.1066, 0.2583, 0.9778], ["C", "2i", 0.1054, 0.7639, 0.981], ["C", "2i", 0.1506, 0.3664, 0.8803], ["C", "2i", 0.2132, 0.0876, 0.1225], ["C", "2i", 0.2187, 0.5748, 0.1327], ["C", "2i", 0.2271, 0.7862, 0.5926], ["C", "2i", 0.2582, 0.8427, 0.489], ["C", "2i", 0.2663, 0.68, 0.0379], ["C", "2i", 0.3671, 0.2733, 0.5221], ["C", "2i", 0.3954, 0.3299, 0.4181], ["C", "2i", 0.4007, 0.7003, 0.6396], ["C", "2i", 0.4615, 0.8146, 0.4285], ["C", "2i", 0.4916, 0.8814, 0.3204], ["H", "2i", 0.0253, 0.5326, 0.752], ["H", "2i", 0.0322, 0.0234, 0.7612], ["H", "2i", 0.0672, 0.8132, 0.6369], ["H", "2i", 0.1252, 0.9119, 0.4518], ["H", "2i", 0.2577, 0.3949, 0.3834], ["H", "2i", 0.3127, 0.3828, 0.8503], ["H", "2i", 0.3431, 0.508, 0.1763], ["H", "2i", 0.3474, 0.118, 0.7216], ["H", "2i", 0.3777, 0.6607, 0.7212], ["H", "2i", 0.426, 0.702, 0.0064], ["H", "2i", 0.478, 0.961, 0.8571], ["N", "2i", 0.1524, 0.868, 0.8867], ["N", "2i", 0.265, 0.1804, 0.0305], ["N", "2i", 0.331, 0.944, 0.2755], ["N", "2i", 0.3731, 0.0165, 0.1766], ["Cl", "2i", 0.1097, 0.3099, 0.5916]], "relaxed_in": "r²SCAN+rVV10", "starting_structure": "a measured one from the Crystallography Open Database"}, "ground_state": {"method": "r²SCAN+rVV10", "program": "dft", "energy_above_hull_meV_per_atom": 283, "magnetic_order": "none"}, "notes_on_the_results": {"notes": ["Every transition is moved up by 0.65 eV, which makes the least direct gap 2.84 eV, as in HSE06. That is also its band gap, to within 0.02 eV.", "The transition across r²SCAN+rVV10's least direct gap, at Γ, is allowed: its Kane energy 2|p|²/m is 1.81 eV, as a mean over polarisations.", "Some polarisation reaches 1 per μm at 2.84 eV, and at 3.17 eV all of them do, a spread of 0.33 eV. The first polarisation lies at 32° from c and the last at 45° from a, 86° apart.", "Up to 10 eV, the mean ε₂, smoothed by 0.1 eV, has peaks of 6.2 at 3.0 eV, 2.3 at 3.9 eV, 3.3 at 4.6 eV and 4.0 at 5.8 eV.", "The mean indices, the absorption, its onsets and the efficiency are from n and k averaged over the three principal polarisations, whose permittivities are the eigenvalues of the complex tensor. The electronic permittivity is the mean of those eigenvalues in the static limit, and so needn't be the mean index squared.", "Sunlight (AM1.5G) offers 2.9 mA/cm² above the band gap of 2.82 eV, of which a film 500 nm thick on a mirror, with no reflection at its front, absorbs 2.8. With only the radiative loss of a perfect absorber with that gap, a film's efficiency would be 6.5%."]}, "run_times": {"this_property": ["HSE06 single point with band energies (62 atoms, 18 k-points, bands at 8 k-points): 57 s on 32 vCPUs (Intel Xeon).", "r²SCAN+rVV10 single point with independent-particle optics (62 atoms, 30 k-points, 246 bands, k·p interpolation between the k-points): 65 s on 16 vCPUs (Intel Xeon).", "r²SCAN+rVV10 single point with independent-particle optics (62 atoms, 30 k-points, 1 k-point for the optics, 80 empty bands): 40 s on 16 vCPUs (Intel Xeon).", "Together these used 58 vCPU-minutes."]}}